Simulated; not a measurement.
{"material": "amorphous SiO₂/largely crystalline HfO₂ with an oxide layer of 75% In and 25% Ti", "family": "dipole layers between amorphous silica and largely crystalline hafnia", "design": {"dopant": "In", "codopant": "Ti", "share": 25}, "added_cations_1e14_per_cm2": {"In": 5.44, "Ti": 1.81}, "method": "Learned potentials made this structure. NEP89 quenched the two films, and PET-MAD relaxed them, and then, with every mass set to 25 u, melted the middle of the stack at 5000 K, held it at 3200 K for 4.5 ps, cooled it to 1400 K in 9 ps and then to 100 K, and relaxed it. r²SCAN at 500 eV (PAW, Γ point, dipole correction) then relaxed it for up to 12 steps, towards 0.12 eV/Å. Atoms tagged 0 stayed where the potentials put them, and those tagged 2 moved as one body. The undoped stacks' and crystalline oxides' values were calculated beforehand in the DFT code, with the same PAW files. A threshold shift is the vacuum step of a blank, which is the same stack with a layer of HfO₂, less this stack's.", "check_against_measurements": "This method missed its check: for six elements, differences between mean shifts were 0.32 V off, where 0.25 was allowed and predicting no change gives 0.44. That supports a large change's direction, and not its size. The other quantities are unchecked. No measured shift was compared for In. Measured with Ti alone, in other stacks: about +0.25 V for 1 nm of its oxide (Maeng et al., Applied Physics Letters 96, 082905, 2010).", "limits": "There is no silicon channel, gate metal or fixed charge, and the layer was put at the interface by hand. The potentials have no explicit long-range electrostatics. PET-MAD's energies favour large dipoles more than r²SCAN's do, so it probably exaggerates differences between layers. The slab's free faces can set its gap. The melt's height is fixed by an assumed volume for each oxide, which the added thickness mostly repeats.", "note": "This is one small glass. Its step scatters from glass to glass by 0.6 to 1.2 V, depending on the layer, so only the mean of many is a prediction. A state's shares are as the DFT code divides it among the atoms, and another division would give other shares.", "zero_of_the_shifts": "The blank only adds HfO₂ to HfO₂, which should shift nothing, yet its vacuum step lies 0.26 ± 0.05 V from that of the stack with no layer, for an unknown cause. So the zero of these shifts is unsure by about that much, and those from the blank were mostly more negative than the measured ones. This layer's mean shift is negative from the blank and positive from the stack with no layer, so the calculation doesn't show which way it moves a threshold.", "threshold_shift_of_all_cells_V": {"mean": -0.043, "standard_error": 0.065, "cells": 127, "mean_from_the_stack_with_no_layer": 0.22}, "r2SCAN": {"vacuum_step_hafnia_less_silica_eV": -1.081, "slab_gap_eV": 3.102, "highest_filled_state_shares": {"O": 0.96, "Si": 0.0, "Hf": 0.04, "Ti": 0.0, "In": 0.0}, "lowest_empty_state_shares": {"O": 0.47, "Si": 0.02, "Hf": 0.06, "Ti": 0.2, "In": 0.26}, "threshold_shift_V": -0.563, "largest_force_left_eV_per_angstrom": 0.839, "dopants": {"In": {"effective_coordination_number": 4.77, "oxygen_bond_angstrom": 2.146, "share_of_its_oxygens_on_Si": 0.23, "share_of_its_oxygens_on_Hf": 0.64}, "Ti": {"effective_coordination_number": 4.76, "oxygen_bond_angstrom": 1.894, "share_of_its_oxygens_on_Si": 0.0, "share_of_its_oxygens_on_Hf": 0.62}}, "Si_O_Si_bridges": 43, "oxygens_on_one_Si": 10, "O_O_bonds": 0}, "structure_from_the_learned_potentials": {"cell_angstrom": [10.5, 10.5, 29.0], "elements": "O O O O O O Si Si Si O O O Si O Si Si Si Si O O O O O Si O O O Si O O Si O O O Si O O O Si O O Si O O O O O Si Si O Si O O O O O Si O O Si O Si O Si Si Si O O Si O O O O Hf Hf O Hf Hf O O Hf O O O Hf O O O O O O O Hf O Hf O O O O O Hf Hf O O O Hf Hf Hf O Hf O Hf O O O Hf O Hf O O O O O Hf O O O O O Hf O O Hf O Hf O O O Hf O O Hf Hf O O Ti O O O O O In Ti O O O O In In O O In In O In", "tags": "110011000000110100011000011101011011011011000001000010111000010101010111122221121222212121222121212221222112111121121212212111122212111111112212111111111111111111111", "positions_angstrom": [[0.602, 5.701, 11.883], [2.969, 5.362, 10.525], [2.245, 6.961, 5.969], [9.739, 0.756, 5.183], [0.622, 1.014, 11.05], [7.147, 10.133, 9.986], [4.377, 3.445, 6.751], [8.325, 4.834, 6.531], [2.793, 5.748, 6.898], [3.972, 4.904, 6.118], [1.731, 2.239, 8.821], [9.006, 8.667, 5.51], [4.729, 0.312, 12.037], [4.515, 6.038, 15.506], [6.05, 4.673, 8.759], [7.589, 0.324, 11.376], [5.438, 9.182, 6.587], [8.047, 7.608, 6.308], [8.058, 1.578, 6.954], [1.54, 3.335, 11.256], [3.895, 7.763, 10.621], [2.16, 9.079, 7.72], [0.265, 2.458, 6.759], [9.608, 6.411, 8.542], [4.755, 3.789, 8.311], [7.153, 3.896, 9.708], [5.253, 9.784, 16.121], [0.057, 10.019, 11.31], [3.973, 8.956, 5.912], [8.792, 4.287, 11.766], [6.451, 1.424, 6.831], [7.879, 1.897, 11.221], [2.888, 7.136, 13.038], [10.213, 9.863, 7.39], [9.486, 5.754, 11.638], [9.802, 2.939, 9.776], [1.187, 9.284, 5.312], [5.464, 5.934, 9.563], [1.966, 4.856, 11.672], [9.506, 5.06, 7.644], [9.311, 6.167, 10.081], [4.071, 7.888, 12.26], [5.422, 9.258, 8.23], [1.712, 4.614, 7.37], [3.032, 2.526, 6.637], [6.487, 8.022, 6.181], [5.645, 2.652, 6.119], [3.909, 6.418, 9.724], [9.346, 2.083, 6.093], [3.34, 6.514, 8.21], [2.411, 8.58, 6.184], [6.914, 4.845, 7.378], [6.341, 0.176, 12.416], [8.411, 7.38, 7.916], [0.373, 9.315, 9.887], [8.968, 10.065, 11.787], [0.791, 2.369, 10.182], [0.404, 7.352, 8.313], [8.251, 6.157, 5.594], [1.647, 2.975, 7.392], [6.047, 0.08, 6.028], [3.693, 9.317, 16.3], [5.942, 1.275, 8.364], [8.384, 3.272, 10.564], [10.173, 9.781, 5.769], [5.735, 10.451, 9.26], [8.738, 3.546, 5.61], [4.636, 0.246, 10.404], [0.667, 8.96, 8.334], [7.63, 7.735, 15.157], [3.947, 9.498, 12.629], [5.52, 7.3, 12.647], [6.7, 2.213, 16.461], [2.127, 4.457, 22.285], [9.124, 4.451, 22.291], [0.375, 0.316, 21.993], [0.38, 7.041, 23.386], [7.433, 0.294, 19.599], [5.736, 9.598, 20.075], [7.378, 5.566, 22.006], [7.301, 8.412, 16.99], [7.378, 0.317, 22.0], [5.629, 5.897, 23.817], [0.359, 3.037, 21.802], [3.876, 1.788, 23.386], [9.05, 9.628, 20.182], [2.125, 0.648, 23.803], [2.181, 4.171, 20.222], [5.624, 3.085, 23.77], [2.172, 9.373, 20.044], [2.135, 8.341, 23.749], [3.894, 8.29, 21.798], [0.371, 1.789, 23.385], [3.791, 6.548, 19.268], [3.885, 7.043, 23.386], [4.103, 2.594, 15.276], [9.131, 8.338, 23.763], [8.727, 6.754, 12.632], [2.131, 5.901, 23.809], [2.119, 3.087, 23.752], [5.63, 9.702, 22.282], [2.145, 0.398, 18.286], [9.127, 0.643, 23.811], [3.88, 0.317, 21.991], [5.635, 8.339, 23.761], [7.375, 3.505, 19.622], [4.966, 1.381, 16.455], [5.63, 4.452, 22.294], [9.49, 4.768, 16.36], [3.977, 2.898, 19.674], [4.022, 1.394, 18.236], [2.482, 6.166, 14.761], [5.622, 0.642, 23.809], [9.196, 4.24, 20.182], [6.165, 1.85, 19.572], [7.374, 1.789, 23.393], [5.555, 4.253, 20.188], [9.126, 9.702, 22.284], [2.897, 8.393, 15.26], [9.133, 5.895, 23.815], [3.884, 3.038, 21.805], [7.749, 10.285, 17.657], [3.882, 5.565, 22.001], [2.796, 2.651, 13.839], [2.015, 1.714, 19.798], [2.01, 6.187, 16.793], [3.403, 9.047, 17.884], [9.118, 3.086, 23.769], [7.372, 3.036, 21.808], [2.128, 9.706, 22.278], [9.269, 2.368, 15.9], [0.376, 5.563, 22.0], [4.141, 8.402, 19.636], [7.049, 4.597, 14.873], [0.239, 2.848, 19.645], [8.996, 7.784, 17.781], [8.845, 1.859, 19.348], [4.033, 1.621, 12.623], [2.188, 5.488, 18.656], [5.864, 7.522, 17.971], [0.374, 8.288, 21.8], [7.382, 7.042, 23.392], [0.183, 8.568, 19.597], [7.384, 8.287, 21.803], [0.476, 9.729, 18.02], [7.793, 3.706, 16.168], [0.517, 6.946, 14.807], [2.867, 0.246, 16.209], [1.57, 3.968, 15.257], [0.686, 1.724, 17.536], [0.68, 4.102, 18.143], [6.263, 6.371, 14.237], [0.309, 3.409, 16.392], [0.638, 9.172, 12.573], [10.085, 9.641, 15.205], [1.424, 1.342, 14.05], [2.701, 4.618, 13.115], [9.51, 8.127, 13.876], [9.624, 0.455, 16.738], [0.671, 6.777, 19.042], [3.79, 4.143, 18.1], [5.181, 5.591, 17.509], [1.565, 9.858, 14.343], [7.038, 4.474, 17.812], [10.38, 6.633, 16.791]]}, "structure_after_r2SCAN": {"cell_angstrom": [10.5, 10.5, 29.0], "elements": "O O O O O O Si Si Si O O O Si O Si Si Si Si O O O O O Si O O O Si O O Si O O O Si O O O Si O O Si O O O O O Si Si O Si O O O O O Si O O Si O Si O Si Si Si O O Si O O O O Hf Hf O Hf Hf O O Hf O O O Hf O O O O O O O Hf O Hf O O O O O Hf Hf O O O Hf Hf Hf O Hf O Hf O O O Hf O Hf O O O O O Hf O O O O O Hf O O Hf O Hf O O O Hf O O Hf Hf O O Ti O O O O O In Ti O O O O In In O O In In O In", "tags": "110011000000110100011000011101011011011011000001000010111000010101010111122221121222212121222121212221222112111121121212212111122212111111112212111111111111111111111", "positions_angstrom": [[0.662, 5.708, 11.902], [2.99, 5.451, 10.495], [2.245, 6.961, 5.969], [9.739, 0.756, 5.183], [0.664, 1.064, 11.052], [7.248, 10.147, 9.936], [4.377, 3.445, 6.751], [8.325, 4.834, 6.531], [2.793, 5.748, 6.898], [3.972, 4.904, 6.118], [1.731, 2.239, 8.821], [9.006, 8.667, 5.51], [4.884, 0.382, 11.982], [5.038, 6.106, 15.08], [6.05, 4.673, 8.759], [7.703, 0.304, 11.344], [5.438, 9.182, 6.587], [8.047, 7.608, 6.308], [8.058, 1.578, 6.954], [1.571, 3.399, 11.186], [3.983, 7.864, 10.523], [2.16, 9.079, 7.72], [0.265, 2.458, 6.759], [9.608, 6.411, 8.542], [4.755, 3.789, 8.311], [7.158, 3.893, 9.717], [5.901, 9.867, 15.978], [0.155, 10.053, 11.294], [3.973, 8.956, 5.912], [8.815, 4.304, 11.761], [6.451, 1.424, 6.831], [7.946, 1.89, 11.215], [3.129, 7.222, 12.938], [10.213, 9.863, 7.39], [9.56, 5.746, 11.639], [9.82, 2.974, 9.76], [1.187, 9.284, 5.312], [5.488, 5.941, 9.56], [2.035, 4.881, 11.64], [9.506, 5.06, 7.644], [9.346, 6.181, 10.095], [4.266, 8.003, 12.138], [5.422, 9.258, 8.23], [1.712, 4.614, 7.37], [3.032, 2.526, 6.637], [6.487, 8.022, 6.181], [5.645, 2.652, 6.119], [3.948, 6.476, 9.697], [9.346, 2.083, 6.093], [3.34, 6.514, 8.21], [2.411, 8.58, 6.184], [6.914, 4.845, 7.378], [6.463, 0.141, 12.385], [8.411, 7.38, 7.916], [0.426, 9.35, 9.871], [9.077, 10.056, 11.764], [0.808, 2.407, 10.171], [0.404, 7.352, 8.313], [8.251, 6.157, 5.594], [1.647, 2.975, 7.392], [6.047, 0.08, 6.028], [4.32, 9.424, 16.172], [5.942, 1.275, 8.364], [8.406, 3.279, 10.554], [10.173, 9.781, 5.769], [5.814, 10.436, 9.237], [8.738, 3.546, 5.61], [4.729, 0.228, 10.379], [0.667, 8.96, 8.334], [7.97, 8.153, 14.831], [4.016, 9.613, 12.59], [5.773, 7.54, 12.417], [7.357, 2.312, 16.108], [3.055, 4.554, 22.202], [10.052, 4.547, 22.208], [1.303, 0.412, 21.91], [1.309, 7.137, 23.303], [8.3, 0.316, 19.506], [6.647, 9.644, 19.966], [8.306, 5.662, 21.923], [7.686, 8.575, 16.759], [8.306, 0.413, 21.917], [6.558, 5.993, 23.734], [1.288, 3.134, 21.719], [4.805, 1.884, 23.303], [10.003, 9.698, 20.084], [3.053, 0.744, 23.72], [3.087, 4.273, 20.098], [6.552, 3.182, 23.688], [3.093, 9.56, 19.973], [3.064, 8.437, 23.666], [4.822, 8.386, 21.715], [1.3, 1.885, 23.302], [4.071, 6.823, 19.594], [4.813, 7.139, 23.303], [4.744, 2.717, 15.095], [10.059, 8.434, 23.68], [8.866, 6.739, 12.712], [3.059, 5.997, 23.726], [3.047, 3.184, 23.669], [6.559, 9.799, 22.199], [2.959, 0.56, 18.19], [10.055, 0.739, 23.728], [4.808, 0.413, 21.908], [6.563, 8.435, 23.678], [8.244, 3.536, 19.574], [5.624, 1.495, 16.259], [6.558, 4.548, 22.211], [10.183, 4.803, 16.284], [4.794, 3.154, 19.561], [4.804, 1.693, 18.068], [2.973, 6.226, 14.66], [6.55, 0.739, 23.726], [10.076, 4.306, 20.107], [7.075, 1.89, 19.459], [8.302, 1.885, 23.31], [6.443, 4.328, 20.111], [10.054, 9.798, 22.201], [3.472, 8.508, 15.171], [10.062, 5.992, 23.732], [4.813, 3.134, 21.722], [8.454, 10.335, 17.547], [4.81, 5.661, 21.918], [3.236, 2.764, 13.856], [2.855, 1.822, 19.721], [2.674, 6.345, 16.694], [4.133, 9.198, 17.776], [10.046, 3.182, 23.686], [8.301, 3.132, 21.725], [3.057, 9.803, 22.195], [9.95, 2.402, 15.924], [1.305, 5.66, 21.917], [4.981, 8.477, 19.476], [7.523, 5.085, 15.188], [1.061, 2.899, 19.588], [9.264, 7.648, 17.255], [9.73, 1.903, 19.287], [4.309, 1.769, 12.479], [2.924, 5.643, 18.538], [6.282, 7.469, 17.727], [1.303, 8.384, 21.717], [8.311, 7.139, 23.31], [1.196, 8.711, 19.608], [8.312, 8.383, 21.72], [1.289, 9.814, 17.952], [8.491, 3.793, 16.087], [0.983, 6.95, 14.74], [3.603, 0.402, 16.11], [2.257, 4.051, 15.306], [1.436, 1.81, 17.498], [1.424, 4.203, 18.104], [6.846, 6.638, 13.847], [0.972, 3.463, 16.408], [0.832, 9.225, 12.51], [10.746, 9.654, 15.161], [1.954, 1.374, 14.094], [2.883, 4.652, 13.008], [9.945, 8.144, 13.912], [10.377, 0.461, 16.703], [1.222, 6.927, 18.836], [4.633, 4.497, 17.995], [6.086, 5.481, 16.82], [2.112, 9.854, 14.128], [7.828, 4.392, 17.749], [10.987, 6.71, 16.782]]}, "run_times": ["melt and quench of 2 cells with the learned potential PET-MAD, 64 runs (165 atoms): 2,012 to 5,506 s each on 4 vCPUs (AMD EPYC, Intel Xeon).", "r²SCAN relaxation, 127 runs (165 atoms): 102 to 1,129 s each on 16 vCPUs (AMD EPYC, Intel Xeon).", "HSE06 single point, 4 runs (165 atoms): 474 to 1,427 s each on 16 vCPUs (AMD EPYC, Intel Xeon)."]}